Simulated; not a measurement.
{"formula": "ScZrAg4", "space_group": "P4/mmm", "property": "plasma frequency and Fermi velocity", "method": {"name": "r²SCAN", "program": "The DFT code and BoltzTraP2 26.3.1", "known_error": "In our tests on 28 metals, its plasma frequencies missed the measured ones by 13% in the median and were mostly too high, most of all in the magnets Fe and FeSn, at 1.7 and 2.6 times the measured."}, "notes": ["BoltzTraP2 interpolated the bands from 255 irreducible k-points. The sums over the Fermi surface are at 300 K, without spin–orbit coupling. The plasma frequency is Drude's, unscreened. All electrons are taken to have one mean free path λ, which isn't calculated. Correlations that make electrons heavier are left out.", "These are the figures of the magnetic order that is given, and can change much with that order.", "The remaining notes are on the crystal's structure and ground state.", "r²SCAN can give a metal moments that are too large, or that the real one lacks, and can choose the wrong order."], "caution": "The crystal's structure or ground state is in some doubt; see the notes after the results.", "structure": {"cell": {"a": 3.539, "c": 8.961}, "sites": [["Sc", "1a", 0, 0, 0], ["Zr", "1d", 0.5, 0.5, 0.5], ["Ag", "2g", 0, 0, 0.3269], ["Ag", "2h", 0.5, 0.5, 0.1662]], "relaxed_in": "r²SCAN", "starting_structure": "a calculated one from the Open Quantum Materials Database"}, "values": {"plasma_frequency_eV": 2.92, "rms_fermi_velocity_1e5_m_per_s": 4.59, "resistivity_times_mean_free_path_1e-16_ohm_m2": 28.6, "lowest_plasma_frequency_eV": 1.44, "highest_plasma_frequency_eV": 3.43, "resistivity_times_mean_free_path_along_best_axis_1e-16_ohm_m2": 21.3, "resistivity_times_mean_free_path_along_worst_axis_1e-16_ohm_m2": 89.1}, "ground_state": {"method": "r²SCAN", "program": "dft", "energy_above_hull_meV_per_atom": 16, "magnetic_order": "antiferromagnetic", "kind_of_order_is_decided_in_this_method": false}, "notes_on_the_results": {"notes": ["The plasma frequency is 3.43 eV in the ab plane and 1.44 along c, with a root mean square of 2.92. On their own k-mesh, these sums have 0.29 states per eV and atom at the Fermi level.", "The resistivity times λ is 21.3 × 10⁻¹⁶ Ω m² in the ab plane and 89.1 along c, with a harmonic mean of 28.6.", "The remaining notes are on the crystal's structure and ground state.", "The magnetic order is undecided, since the lowest states are too close to rank with confidence."]}, "run_times": {"this_property": ["r²SCAN single point with band energies, 5 runs (12 atoms, 392 k-points, spin-polarised): from 19 s (bands at 45 k-points) to 60 s (bands at 320 k-points) on 16 vCPUs (AMD EPYC), summing to 3.3 min.", "BoltzTraP2, band interpolation and Boltzmann transport, 3 runs (12 atoms): from 5 s (12 bands, 45 irreducible k-points) to 6 s (14 bands, 255 irreducible k-points) on 4 vCPUs (AMD EPYC), summing to 16 s.", "Together these used 54 vCPU-minutes."]}}